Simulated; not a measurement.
{"material": "amorphous SiO₂/largely crystalline HfO₂ with an oxide layer of 50% B and 50% Sc", "family": "dipole layers between amorphous silica and largely crystalline hafnia", "design": {"dopant": "B", "codopant": "Sc", "share": 50}, "added_cations_1e14_per_cm2": {"B": 3.63, "Sc": 3.63}, "method": "Learned potentials made this structure. NEP89 quenched the two films, and PET-MAD relaxed them, and then, with every mass set to 25 u, melted the middle of the stack at 5000 K, held it at 3200 K for 4.5 ps, cooled it to 1400 K in 9 ps and then to 100 K, and relaxed it. r²SCAN at 500 eV (PAW, Γ point, dipole correction) then relaxed it for up to 12 steps, towards 0.12 eV/Å. Atoms tagged 0 stayed where the potentials put them, and those tagged 2 moved as one body. The undoped stacks' and crystalline oxides' values were calculated beforehand in the DFT code, with the same PAW files. A threshold shift is the vacuum step of a blank, which is the same stack with a layer of HfO₂, less this stack's.", "check_against_measurements": "This method missed its check: for six elements, differences between mean shifts were 0.32 V off, where 0.25 was allowed and predicting no change gives 0.44. That supports a large change's direction, and not its size. The other quantities are unchecked. No measured shift was compared for B. Measured with Sc alone, in other stacks: −0.05 V for a whole film of its oxide, with fixed charge taken out (Adachi et al., ECS Transactions 11(4), 157, 2007).", "limits": "There is no silicon channel, gate metal or fixed charge, and the layer was put at the interface by hand. The potentials have no explicit long-range electrostatics. PET-MAD's energies favour large dipoles more than r²SCAN's do, so it probably exaggerates differences between layers. The slab's free faces can set its gap. The melt's height is fixed by an assumed volume for each oxide, which the added thickness mostly repeats.", "note": "This is one small glass. Its step scatters from glass to glass by 0.6 to 1.2 V, depending on the layer, so only the mean of many is a prediction. A state's shares are as the DFT code divides it among the atoms, and another division would give other shares.", "zero_of_the_shifts": "The blank only adds HfO₂ to HfO₂, which should shift nothing, yet its vacuum step lies 0.26 ± 0.05 V from that of the stack with no layer, for an unknown cause. So the zero of these shifts is unsure by about that much, and those from the blank were mostly more negative than the measured ones. This layer's mean shift is negative from the blank and positive from the stack with no layer, so the calculation doesn't show which way it moves a threshold.", "threshold_shift_of_all_cells_V": {"mean": -0.208, "standard_error": 0.075, "cells": 126, "mean_from_the_stack_with_no_layer": 0.061}, "r2SCAN": {"vacuum_step_hafnia_less_silica_eV": -0.801, "slab_gap_eV": 4.364, "highest_filled_state_shares": {"Si": 0.0, "O": 0.94, "Hf": 0.04, "Sc": 0.02, "B": 0.0}, "lowest_empty_state_shares": {"Si": 0.0, "O": 0.39, "Hf": 0.59, "Sc": 0.02, "B": 0.0}, "threshold_shift_V": -0.603, "largest_force_left_eV_per_angstrom": 0.106, "dopants": {"B": {"effective_coordination_number": 2.96, "oxygen_bond_angstrom": 1.375, "share_of_its_oxygens_on_Si": 0.08, "share_of_its_oxygens_on_Hf": 0.67}, "Sc": {"effective_coordination_number": 4.36, "oxygen_bond_angstrom": 2.036, "share_of_its_oxygens_on_Si": 0.06, "share_of_its_oxygens_on_Hf": 0.78}}, "Si_O_Si_bridges": 46, "oxygens_on_one_Si": 4, "O_O_bonds": 0}, "structure_from_the_learned_potentials": {"cell_angstrom": [10.5, 10.5, 28.0], "elements": "Si O Si O O Si Si O Si O O O O Si O Si O O O O Si O Si O O Si Si Si O O O O Si O O Si O O O Si O O O Si O Si O O O O O O O Si Si O O O O O O O Si Si Si O Si O O Si O O O Hf O O O Hf Hf O Hf O O O O O O O O O O Hf O O O Hf O O O Hf O O O O O Hf O O O Hf O Hf O Hf Hf O Hf O O O O O Hf Hf O Hf Hf O O O Hf O Hf Hf O O Hf O O O Hf O Hf Hf O Sc B O O O O Sc Sc Sc O O B O O O O B B O", "tags": "00001100011011111111101000011110101011010100110101001100111000000000110012211121221212212221111111212211222122122122121112221111221221122122211111111111111111111111", "positions_angstrom": [[4.75, 7.036, 8.38], [2.42, 5.132, 5.634], [0.911, 1.338, 5.899], [9.968, 1.146, 5.13], [8.312, 0.634, 11.703], [7.225, 5.564, 9.036], [4.015, 5.354, 6.012], [6.361, 6.863, 8.59], [9.177, 10.267, 5.563], [10.148, 7.523, 9.463], [5.624, 0.832, 11.587], [8.077, 5.046, 7.733], [2.094, 3.562, 12.464], [4.263, 0.651, 10.725], [6.208, 4.605, 9.859], [0.525, 8.161, 12.163], [2.819, 4.327, 10.074], [10.145, 6.742, 11.882], [4.553, 0.71, 9.129], [1.929, 8.909, 9.26], [1.693, 4.84, 9.064], [4.184, 5.686, 7.621], [2.972, 8.449, 10.429], [8.884, 2.545, 7.845], [4.571, 6.675, 5.224], [6.017, 2.934, 5.987], [1.333, 4.062, 6.228], [7.048, 1.455, 11.117], [2.006, 7.809, 11.589], [5.731, 8.427, 14.188], [3.659, 9.718, 11.107], [9.097, 10.41, 7.203], [0.727, 2.909, 13.02], [2.568, 8.235, 5.243], [3.193, 1.812, 10.997], [8.727, 3.839, 6.872], [10.452, 9.568, 11.646], [7.05, 1.294, 9.483], [7.56, 3.459, 5.782], [9.849, 6.179, 10.338], [10.188, 4.301, 6.234], [7.156, 2.985, 11.622], [1.618, 2.688, 5.393], [0.97, 7.788, 8.596], [1.814, 6.39, 8.609], [9.872, 0.56, 11.269], [4.386, 8.223, 7.32], [0.213, 1.678, 12.087], [6.209, 0.022, 7.239], [9.912, 0.778, 9.655], [0.701, 8.116, 7.061], [10.209, 9.089, 5.042], [0.245, 4.901, 9.88], [3.212, 3.394, 11.34], [6.171, 10.5, 5.609], [0.667, 1.459, 7.499], [8.302, 5.909, 10.197], [4.669, 3.817, 11.848], [4.075, 7.422, 9.819], [5.818, 1.536, 5.147], [7.659, 10.104, 5.033], [1.819, 3.884, 7.749], [4.148, 8.184, 5.697], [5.887, 1.155, 8.348], [1.2, 8.951, 5.757], [4.926, 4.071, 5.594], [9.696, 1.158, 8.089], [5.078, 9.391, 5.107], [10.178, 4.138, 13.077], [6.184, 4.302, 11.489], [1.77, 10.483, 5.769], [5.759, 2.565, 7.558], [1.383, 7.64, 19.352], [4.249, 2.382, 22.543], [0.248, 9.385, 20.955], [6.335, 4.159, 19.37], [5.99, 8.972, 17.044], [5.292, 9.432, 18.866], [6.915, 7.632, 21.44], [7.403, 10.003, 14.858], [4.251, 5.88, 22.542], [3.106, 0.632, 22.965], [9.79, 0.785, 18.849], [5.548, 7.63, 22.912], [9.286, 4.353, 18.435], [0.251, 5.884, 20.954], [5.499, 9.384, 20.956], [7.022, 5.909, 17.417], [0.296, 4.131, 22.909], [8.025, 2.382, 21.151], [8.027, 5.882, 21.149], [10.402, 5.813, 14.07], [6.722, 7.756, 19.25], [9.166, 2.47, 16.697], [4.11, 0.726, 19.131], [5.548, 6.018, 18.842], [4.204, 7.689, 19.117], [1.757, 0.252, 19.102], [8.355, 4.132, 22.962], [0.063, 5.892, 18.879], [5.496, 2.383, 20.956], [3.107, 7.633, 22.964], [1.765, 5.796, 14.537], [6.62, 2.649, 17.135], [0.246, 2.381, 20.952], [9.5, 2.381, 22.539], [3.104, 4.132, 22.967], [3.961, 5.735, 17.639], [5.546, 4.131, 22.912], [9.503, 9.381, 22.543], [6.64, 0.542, 19.293], [9.5, 5.881, 22.54], [0.299, 0.633, 22.912], [8.019, 4.183, 16.661], [1.664, 4.132, 21.439], [2.777, 9.383, 21.152], [1.263, 9.306, 15.195], [5.499, 5.881, 20.955], [8.858, 9.516, 17.309], [1.044, 8.847, 17.128], [1.355, 4.063, 19.25], [8.357, 0.634, 22.967], [4.251, 9.382, 22.541], [6.914, 0.632, 21.441], [5.098, 1.249, 15.268], [10.428, 9.388, 18.723], [7.716, 7.876, 17.312], [4.178, 3.019, 17.742], [2.774, 2.383, 21.154], [2.778, 5.881, 21.152], [5.641, 2.278, 18.877], [5.547, 0.634, 22.914], [1.663, 0.631, 21.437], [2.691, 7.52, 17.735], [2.863, 7.607, 15.63], [8.026, 9.382, 21.158], [1.666, 7.632, 21.438], [3.436, 9.653, 17.65], [8.357, 7.629, 22.966], [0.298, 7.633, 22.91], [6.913, 4.132, 21.438], [9.359, 7.46, 18.592], [5.012, 3.046, 15.834], [10.375, 2.563, 18.387], [2.874, 10.171, 14.666], [4.677, 9.852, 15.332], [1.772, 2.778, 15.604], [10.33, 0.076, 15.115], [7.646, 7.59, 15.204], [4.152, 5.933, 14.504], [1.002, 2.435, 14.549], [6.061, 6.202, 14.241], [2.577, 4.235, 17.584], [8.715, 0.521, 16.004], [1.335, 2.624, 16.93], [2.971, 3.441, 15.524], [2.962, 6.426, 14.868], [1.363, 5.929, 17.384], [0.434, 8.005, 13.779], [6.474, 4.362, 15.212], [9.311, 5.326, 15.582], [6.983, 8.739, 14.696], [3.0, 0.114, 18.591], [6.559, 5.504, 12.472]]}, "structure_after_r2SCAN": {"cell_angstrom": [10.5, 10.5, 28.0], "elements": "Si O Si O O Si Si O Si O O O O Si O Si O O O O Si O Si O O Si Si Si O O O O Si O O Si O O O Si O O O Si O Si O O O O O O O Si Si O O O O O O O Si Si Si O Si O O Si O O O Hf O O O Hf Hf O Hf O O O O O O O O O O Hf O O O Hf O O O Hf O O O O O Hf O O O Hf O Hf O Hf Hf O Hf O O O O O Hf Hf O Hf Hf O O O Hf O Hf Hf O O Hf O O O Hf O Hf Hf O Sc B O O O O Sc Sc Sc O O B O O O O B B O", "tags": "00001100011011111111101000011110101011010100110101001100111000000000110012211121221212212221111111212211222122122122121112221111221221122122211111111111111111111111", "positions_angstrom": [[4.75, 7.036, 8.38], [2.42, 5.132, 5.634], [0.911, 1.338, 5.899], [9.968, 1.146, 5.13], [8.277, 0.571, 11.675], [7.196, 5.54, 9.023], [4.015, 5.354, 6.012], [6.361, 6.863, 8.59], [9.177, 10.267, 5.563], [10.117, 7.495, 9.403], [5.595, 0.798, 11.564], [8.077, 5.046, 7.733], [2.042, 3.497, 12.442], [4.235, 0.628, 10.7], [6.18, 4.559, 9.816], [0.476, 8.092, 12.124], [2.786, 4.323, 10.082], [10.107, 6.691, 11.807], [4.548, 0.695, 9.11], [1.918, 8.908, 9.261], [1.678, 4.837, 9.057], [4.184, 5.686, 7.621], [2.952, 8.426, 10.433], [8.884, 2.545, 7.845], [4.571, 6.675, 5.224], [6.017, 2.934, 5.987], [1.333, 4.062, 6.228], [7.023, 1.414, 11.107], [1.97, 7.766, 11.567], [5.624, 8.236, 14.06], [3.633, 9.698, 11.101], [9.097, 10.41, 7.203], [0.635, 2.869, 12.927], [2.568, 8.235, 5.243], [3.162, 1.786, 10.953], [8.727, 3.839, 6.872], [10.406, 9.496, 11.599], [7.045, 1.287, 9.474], [7.56, 3.459, 5.782], [9.811, 6.149, 10.273], [10.188, 4.301, 6.234], [7.124, 2.942, 11.61], [1.618, 2.688, 5.393], [0.97, 7.788, 8.596], [1.819, 6.394, 8.622], [9.834, 0.489, 11.231], [4.386, 8.223, 7.32], [0.185, 1.622, 11.989], [6.209, 0.022, 7.239], [9.885, 0.72, 9.627], [0.701, 8.116, 7.061], [10.209, 9.089, 5.042], [0.201, 4.874, 9.805], [3.169, 3.359, 11.325], [6.171, 10.5, 5.609], [0.667, 1.459, 7.499], [8.263, 5.886, 10.182], [4.636, 3.769, 11.815], [4.065, 7.412, 9.813], [5.818, 1.536, 5.147], [7.659, 10.104, 5.033], [1.819, 3.884, 7.749], [4.148, 8.184, 5.697], [5.887, 1.155, 8.348], [1.2, 8.951, 5.757], [4.926, 4.071, 5.594], [9.696, 1.158, 8.089], [5.078, 9.391, 5.107], [10.077, 4.09, 12.901], [6.148, 4.248, 11.444], [1.77, 10.483, 5.769], [5.759, 2.565, 7.558], [1.204, 7.42, 19.227], [4.046, 2.17, 22.412], [0.046, 9.174, 20.823], [6.16, 3.954, 19.24], [5.838, 8.811, 16.901], [5.112, 9.231, 18.731], [6.712, 7.42, 21.309], [7.296, 9.813, 14.712], [4.049, 5.669, 22.411], [2.903, 0.421, 22.834], [9.625, 0.583, 18.68], [5.345, 7.418, 22.781], [9.093, 4.164, 18.306], [0.048, 5.672, 20.823], [5.296, 9.172, 20.825], [6.844, 5.724, 17.274], [0.093, 3.92, 22.778], [7.822, 2.17, 21.02], [7.824, 5.67, 21.018], [10.241, 5.723, 13.979], [6.546, 7.564, 19.11], [8.996, 2.281, 16.565], [3.928, 0.534, 18.985], [5.385, 5.81, 18.708], [4.038, 7.479, 18.981], [1.581, 0.024, 18.98], [8.152, 3.92, 22.831], [-0.114, 5.684, 18.753], [5.294, 2.171, 20.825], [2.904, 7.421, 22.833], [1.596, 5.634, 14.437], [6.447, 2.488, 17.009], [0.043, 2.169, 20.82], [9.298, 2.169, 22.408], [2.902, 3.921, 22.836], [3.8, 5.51, 17.52], [5.344, 3.919, 22.781], [9.301, 9.169, 22.412], [6.457, 0.329, 19.157], [9.297, 5.669, 22.408], [0.096, 0.421, 22.78], [7.858, 3.997, 16.532], [1.461, 3.92, 21.307], [2.574, 9.171, 21.021], [1.201, 9.163, 15.133], [5.297, 5.67, 20.824], [8.715, 9.303, 17.162], [0.884, 8.624, 17.02], [1.156, 3.854, 19.127], [8.155, 0.422, 22.836], [4.048, 9.17, 22.41], [6.711, 0.42, 21.31], [4.998, 1.121, 15.099], [10.26, 9.177, 18.596], [7.56, 7.688, 17.195], [4.002, 2.799, 17.622], [2.572, 2.171, 21.022], [2.575, 5.669, 21.021], [5.471, 2.076, 18.742], [5.344, 0.422, 22.782], [1.461, 0.42, 21.306], [2.521, 7.3, 17.618], [2.728, 7.414, 15.525], [7.823, 9.171, 21.027], [1.463, 7.42, 21.307], [3.26, 9.439, 17.528], [8.154, 7.417, 22.835], [0.095, 7.422, 22.779], [6.71, 3.92, 21.307], [9.186, 7.247, 18.456], [4.855, 2.892, 15.707], [10.189, 2.371, 18.26], [2.804, 10.022, 14.584], [4.628, 9.707, 15.183], [1.593, 2.62, 15.508], [10.267, -0.071, 15.038], [7.54, 7.402, 15.075], [3.995, 5.74, 14.383], [0.797, 2.354, 14.451], [5.918, 6.055, 14.171], [2.41, 4.019, 17.484], [8.617, 0.332, 15.88], [1.16, 2.419, 16.823], [2.802, 3.257, 15.422], [2.809, 6.241, 14.755], [1.198, 5.711, 17.266], [0.341, 7.903, 13.727], [6.321, 4.196, 15.08], [9.168, 5.134, 15.464], [6.884, 8.548, 14.558], [2.822, -0.098, 18.462], [6.534, 5.464, 12.396]]}, "run_times": ["melt and quench of 2 cells with the learned potential PET-MAD, 64 runs (164 atoms): 2,344 to 6,112 s each on 4 vCPUs (AMD EPYC, Intel Xeon).", "r²SCAN relaxation, 128 runs (164 atoms): 100 to 1,274 s each on 16 vCPUs (AMD EPYC, Intel Xeon).", "HSE06 single point, 4 runs (164 atoms): 484 to 896 s each on 16 vCPUs (AMD EPYC, Intel Xeon)."]}